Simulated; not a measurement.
{"formula": "Ba3OS2", "space_group": "P-3m1", "property": "lattice thermal conductivity", "of": {"temperature_K": 600}, "method": {"name": "the phonons' Boltzmann equation with three-phonon, four-phonon and isotope scattering, and wave-like tunnelling between branches, on forces from r²SCAN+rVV10", "program": "The DFT code, phono3py 4.13 and FourPhonon 1.3, with our own scripts for the force constants", "known_error": "In our tests near 300 K, some in PBEsol, crystals that were too anharmonic for this method or had imaginary modes came out at 0.3 to 4 times the measured value."}, "notes": ["The crystal is taken as perfectly ordered, and any mixing of its elements on one kind of site, as in a solid solution, would usually lower the conductivity, and greatly if their masses differ widely.", "An element's sites are numbered in the order in which the structure lists them.", "Wavevectors q are in the reciprocal axes of the conventional cell.", "The remaining notes are on the crystal's structure and ground state.", "The gap in r²SCAN+rVV10 is typically 20 to 30% too narrow, by our tests."], "caution": "Some of these results are doubtful; see the notes after them.", "values": {"conductivity_W_per_m_K": null}, "structure": {"cell": {"a": 4.292, "c": 10.61}, "sites": [["Ba", "1a", 0, 0, 0], ["Ba", "2d", "1/3", "2/3", 0.3632], ["O", "1b", 0, 0, 0.5], ["S", "2d", "1/3", "2/3", 0.8182]], "relaxed_in": "r²SCAN+rVV10", "starting_structure": "a calculated one from the Open Quantum Materials Database"}, "ground_state": {"method": "r²SCAN+rVV10", "program": "dft", "energy_above_hull_meV_per_atom": 77, "magnetic_order": "none"}, "notes_on_the_results": {"notes": ["The conductivity isn't settled, since at 600 K the calculated widths of its phonons are on average 25.7% of their frequencies, counting none as over 100%, and we trust this perturbation theory only up to 8%. Without four-phonon scattering, whose calculated rates are unsure once they are so high, the mean width would be 12.5%. The fitted force constants give no imaginary phonon.", "The solution itself came to 0.60 W/(m K), as a mean over directions. That and the figures below may be far off, and count as no values. In our tests, crystals that were too anharmonic mostly came out at 0.4 to 0.9 times their measured conductivities, but CuI at 4 times. The force constants were fitted to the forces in 124 randomly displaced supercells, with Born charges found by perturbation theory with r²SCAN.", "By direction, the solution came to 0.58 W/(m K) in the plane of a and b, and 0.66 along c.", "The heat capacity is 1.45 MJ/(m³ K). In displacements as large as classical thermal motion's, the cubic forces are 27% of the harmonic ones. The strongest bonds set that figure, which says little of a loosely held atom. Over all the modes, most of which carry little heat, the phonons' widths are on average 25.7% of their frequencies, and would be 12.5% without four-phonon scattering. Four-phonon collisions make 38% of the scattering of those that carry the heat.", "Half of the heat is carried by phonons below 53 cm⁻¹, and nine tenths below 206, in a spectrum that reaches 330. Half is carried by free paths of over 2.0 nm, in modes that hold 2.1% of the heat capacity. Half is carried by phonons that are faster than 2.1 km/s, and half by those that live longer than 0.90 ps. These medians follow whichever modes still carry the heat, so more scattering can raise them.", "By frequency, in steps of 25 cm⁻¹ from zero, the shares of the heat are 27, 22, 13, 17, 5, 2, 1, 3, 4 and 3%, with 4% above 250. By branch, counted from the lowest at each wavevector, the first 6 carry 17, 21, 15, 7, 5 and 3%, and the other 12 together 33%.", "These are the 8 modes with the largest shares of the heat on this mesh of 2,023 wavevectors, each with its number of equivalent wavevectors, its frequency, speed and lifetime, and their joint share: branch 3 at q = (0, 0, 1/7), ×2, 18 cm⁻¹, 4.0 km/s, 15 ps, 3.1%; branch 2 at q = (1/17, 0, 1/7), ×6, 15 cm⁻¹, 2.2 km/s, 18 ps, 3.0%; branch 2 at q = (1/17, 0, 0), ×6, 14 cm⁻¹, 2.7 km/s, 8.8 ps, 2.7%; branch 3 at q = (1/17, 0, 0), ×6, 21 cm⁻¹, 3.9 km/s, 4.0 ps, 2.5%; branch 3 at q = (0, 1/17, 1/7), ×6, 30 cm⁻¹, 4.2 km/s, 4.0 ps, 2.5%; branch 1 at q = (1/17, 0, 1/7), ×6, 14 cm⁻¹, 1.9 km/s, 15 ps, 2.0%; branch 1 at q = (0, 1/17, 2/7), ×6, 22 cm⁻¹, 2.3 km/s, 12 ps, 1.7%; branch 1 at q = (0, 1/17, 1/7), ×6, 14 cm⁻¹, 2.1 km/s, 8.6 ps, 1.4%. The modes nearest Γ also stand for the longer waves that the mesh misses, so their shares, and those of the lowest frequencies, depend on the mesh. The four-phonon rates are sampled at random, so the lifetime and share of a mode that is scattered mostly that way can be far off.", "It would be 40% higher without four-phonon scattering, the same with one isotope of each element, and the same by relaxation times, which treat every collision as resisting the flow. Tunnelling between modes gives 47% of it, or 0.28 W/(m K), which is left out of the shares of the heat above. Our own correction for the longest sound waves, which phono3py's mesh samples poorly, gives 5% of the conductivity. In grains of 100 nm, whose walls scatter every phonon, it is 0.58 W/(m K), or 97% as much. That includes 0.28 W/(m K) of tunnelling, which was calculated again with the walls' scattering added to the modes' widths. Of the heat in those grains, tunnelling aside, half is carried below 58 cm⁻¹ and nine tenths below 210, and the lowest three branches carry 49%. With tunnelling, the conductivity within such a grain is 0.56 W/(m K) along a, 0.56 along b and 0.62 along c. Tunnelling isn't calculated again for the mean values without four-phonon scattering and with one isotope of each element, but is held at 0.28 W/(m K).", "By the fitted force constants, the lowest optical mode at Γ is 57 cm⁻¹, moving the atoms mostly perpendicular to c, with 97% of its kinetic energy on Ba (97% on Ba2); and the lowest mode of the waves that double the cell, at A, is 36 cm⁻¹, moving the atoms mostly perpendicular to c, with 88% of its kinetic energy on Ba (45% on Ba2 and 43% on Ba1) and 12% on S. Under 40 cm⁻¹ the fit can be off by tens of cm⁻¹, and can hide a weak instability. A mode can be low because its atoms are heavy, so these shares needn't show which atom is held most loosely.", "At 600 K its phonons are strongly damped. Heat then also shifts their frequencies, which is left out, and can change the value by a third or more.", "A separate calculation of its harmonic spectrum, by frozen waves, found no imaginary mode at its own wavevectors."]}, "run_times": {"this_property": ["Drawing of randomly displaced supercells: 1 s on 4 vCPUs (AMD EPYC).", "r²SCAN+rVV10 single point, 108 runs: from 8 s (18 atoms, 2×2×2 k-mesh) to 18 s (30 atoms, 6 k-points) on 4 vCPUs (AMD EPYC), summing to 22 min.", "r²SCAN+rVV10 single point, 20 runs (30 atoms): from 6 s (8 k-points) to 13 s (2×2×2 k-mesh) on 16 vCPUs (AMD EPYC), summing to 2.5 min.", "r²SCAN DFPT permittivity and Born charges with their ground state (6 atoms, 144 k-points, further k-points of its own for the field's response): 10 s on 16 vCPUs (AMD EPYC).", "phono3py and FourPhonon, phonon Boltzmann transport with three-phonon scattering and randomly sampled four-phonon processes, after a fit of force constants to given forces (6 atoms, 2,023 three-phonon q-points): 2.5 min on 16 vCPUs (AMD EPYC).", "Together these used 2.9 vCPU-hours."]}}